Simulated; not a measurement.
{"formula": "Nb6RhSb", "space_group": "Pm-3", "property": "relaxed structure and formation energy", "method": {"name": "r²SCAN", "program": "dft", "known_error": "On alloys and other crystals with few anions or none in our tests, it missed measured formation enthalpies by 0.05 eV per atom and volumes by 1.5% on average. Its competing phases and elements may have used any of our builds. Put on one zero, their energies agreed within 0.13 meV per atom in nine of ten, but about one magnetic run in fifty ended in another state."}, "notes": ["A learned potential took the relaxation's first steps, and DFT finished it. No distortion of lower symmetry was looked for, except any that an order of spins or orbitals brings, so the crystal may be unstable against one.", "The values with spin–orbit coupling rest on a further run, with no atom moved and the spins started along c. All the others leave it out.", "The hull is built from a list of measured and predicted phases of these elements, in the same method. Most of those were relaxed by a learned potential and then loosely by DFT, which in a few left the potential's cell as it was.", "In our tests the cohesive energies of 22 transition metals missed by 0.4 eV per atom on average, and a compound carries its elements' errors in proportion.", "The states at the Fermi level are averaged over about 0.1 eV.", "The formation energy is relative to bcc Nb, fcc Rh and rhombohedral Sb.", "Our list of phases has no other structure of this formula, so none was compared."], "caution": "Some of these results are doubtful; see the notes after them.", "values": {"formation_energy_eV_per_atom": -0.246, "energy_above_hull_meV_per_atom": 93, "cohesive_energy_eV_per_atom": 6.07, "band_gap_eV": 0.0, "states_at_fermi_level_per_eV_per_atom": 1.3, "unenhanced_sommerfeld_coefficient_mJ_per_K2_per_mol_of_atoms": 3.06, "density_g_per_cm3": 9.15, "volume_Å3_per_atom": 17.75, "magnetic_order": "ferromagnetic", "kind_of_order_is_decided_in_this_method": true, "net_moment_μB_per_formula_unit": 0.92, "formation_energy_with_spin_orbit_eV_per_atom": -0.248, "band_gap_with_spin_orbit_eV": 0.0, "dimensions_of_bonding": 3, "is_polar": false, "nearest_neighbours_Å": {"Nb–Nb": 2.55, "Nb–Rh": 2.9, "Nb–Sb": 2.93}, "neighbours": {"Nb": "10 Nb (1 at 2.55, 1 at 2.67 and 8 at 3.20 Å), 2 Rh at 2.90 Å and 2 Sb at 2.93 Å", "Rh": "12 Nb at 2.90 Å [icosahedron]", "Sb": "12 Nb at 2.93 Å [icosahedron]"}, "lowest_mixture_of_other_formulas": [{"formula": "Nb3Rh", "space_group": "Pm-3n", "share_of_atoms": 0.5, "formation_energy_eV_per_atom": -0.315, "structure_is_from": "the Materials Project"}, {"formula": "Nb3Sb", "space_group": "Pm-3n", "share_of_atoms": 0.5, "formation_energy_eV_per_atom": -0.364, "structure_is_from": "the Materials Project"}], "energy_above_that_mixture_meV_per_atom": 93}, "structure": {"cell": {"a": 5.217}, "sites": [["Nb", "6f", 0.2444, 0, 0.5], ["Rh", "1a", 0, 0, 0], ["Sb", "1b", 0.5, 0.5, 0.5]], "relaxed_in": "r²SCAN", "before_relaxation": {"source": "a calculated one from the Open Quantum Materials Database", "space_group": "Pm-3", "cell": {"a": 5.244}, "sites": [["Nb", "6f", 0.2458, 0, 0.5], ["Rh", "1a", 0, 0, 0], ["Sb", "1b", 0.5, 0.5, 0.5]]}}, "notes_on_the_results": {"notes": ["DFT often gives a metal weak moments that the real one lacks, so this one's may not be real.", "Its states at the Fermi level have no value with spin–orbit coupling, since the ground state and the further runs with it and without it don't all have the same net moment, which may or may not be the coupling's doing."]}, "run_times": {"relaxation_and_ground_state": ["The learned potential PET-MAD, first guess at the structure, which DFT may not use (8 atoms): 9 s on 4 vCPUs (Intel Xeon).", "r²SCAN single point, 10 runs (8 atoms): from 7 s (432 k-points, light settings) to 29 s (432 k-points, spin-polarised, light settings) on 4 vCPUs (AMD EPYC), summing to 2.5 min.", "r²SCAN single point, 6 runs (spin-polarised, light settings): from 10 s (16 atoms, 6×6×6 k-mesh) to 53 s (32 atoms, 108 k-points) on 16 vCPUs (AMD EPYC), summing to 2.2 min.", "r²SCAN relaxation (8 atoms, 250 k-points, 5 steps): 11 s on 4 vCPUs (AMD EPYC).", "r²SCAN single point with band energies (8 atoms, 686 k-points, bands at 100 k-points, spin-polarised): 9 s on 16 vCPUs (AMD EPYC).", "r²SCAN single point with density of states, 2 runs (8 atoms, 128 k-points, 1,024-point k-mesh for the density of states, spin-polarised): 13 to 18 s each on 4 vCPUs (AMD EPYC).", "r²SCAN+SOC single point with density of states (8 atoms, 128 k-points, 1,024-point k-mesh for the density of states): 32 s on 16 vCPUs (AMD EPYC).", "Together these used 59 vCPU-minutes."]}}